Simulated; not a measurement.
{"material": "amorphous Zr₆₆Ta₃₄ oxide", "family": "amorphous high-κ oxides", "design": {"base": "Zr", "second": "Ta", "second_percent": 34, "third": null, "third_percent": 0, "fourth": null, "fourth_percent": 0, "nitrogen": 0}, "nominal_atomic_percent": {"O": 68.45, "Ta": 10.73, "Zr": 20.82}, "method": "One cell of this glass, which learned potentials quenched from the melt and DFT then relaxed. One cell's values scatter about the glass's. Springs kept the hot anions from pairing. So fast a quench leaves more disorder than a real glass has, and the composition may really crystallise or unmix. VASP then calculated the cells in r²SCAN+rVV10 at one k-point, without spin. A cell counts as relaxed if no force is over 0.15 eV/Å. A learned potential proposes how the ions follow a strain or a field, and directions in which it slides are pinned. That can leave one cell's modulus a fifth too high. The moduli are Voigt's averages, an upper bound. Neighbours are counted within 1.32 times the cation's usual distance to its three nearest anions, and their means are over the cations. The mean bond length averages each kind of bond's median. The formation energy is from the elements' crystals and molecules, whose runs had their own cutoff and k-meshes, with no correction. The electrons' responses are plain r²SCAN's. The spectrum is of independent electrons on a finer mesh, with the empty bands raised by HSE06's shift. Tauc's line is fitted where α is 30,000 to 200,000 per cm, and no gap is given where it ends well below the cells' lowest transitions. The index is at 633 nm, from ε∞ in a finite field, with that spectrum's dispersion.", "check_against_measurements": {"summary": "Against measurements on dense films and bulk glasses of oxides and oxynitrides, this method's mean error, and its root-mean-square error in a change, were: density 1% low and 5% (45 cases); Young's modulus 18% low and 21% (29 cases); index 1% high and 3% (34 cases); dielectric constant κ 3% low and 37% (76 cases); Tauc gap 13% low and 23% (31 cases, and 1 with no value). Over amorphous materials of all sorts, they were 1% high and 2% for 50 bond lengths, and 1% high and 13% for 53 coordination numbers. No formation energy or thermal conductivity was compared.", "properties": {"density": {"bar": "met", "least_change_taken_as_resolved": "12%"}, "Young's modulus": {"bar": "missed, with an error in a change of 21% (23% among films), against a bar of 11% and 64% for predicting no change", "least_change_taken_as_resolved": "26%"}, "refractive index": {"bar": "missed, with an error in a change of 4.1% among films, against a bar of 3.5% and 19% for predicting no change", "least_change_taken_as_resolved": "7%"}, "dielectric constant κ": {"bar": "missed, with an error in a change of 37% (45% among films), against a bar of 15% and 90% for predicting no change", "least_change_taken_as_resolved": "57%"}, "Tauc gap": {"bar": "missed, with an error in a change of 23%, against a bar of 9% and 39% for predicting no change", "least_change_taken_as_resolved": "26%"}, "mean bond length": {"bar": "missed, with an error in a change of 2.7% among films, against a bar of 2% and 22% for predicting no change", "least_change_taken_as_resolved": "4%"}, "mean coordination number": {"bar": "missed, with an error in a change of 13% (15% among films), against a bar of 10% and 69% for predicting no change", "least_change_taken_as_resolved": "17%"}}}, "known_limit": "In the comparison with measurements, five of nine films with much La or Zr had a calculated κ of 1.6 to 1.8 times the measured one, though two of LaLuO₃ had a third too little. So a rise in κ that comes from adding either may not be real.", "atoms_in_the_cell": {"O": 67, "Ta": 10, "Zr": 21}, "density_g_per_cm3": 6.42, "youngs_modulus_gpa": 108.975, "mean_coordination": 6.419, "mean_bond_length_angstrom": 2.09, "formation_energy_ev_per_atom": -3.438, "bulk_modulus_gpa": 84.41, "shear_modulus_gpa": 42.408, "failures": [], "structure_from_the_learned_potential": {"cubic_cell_side_angstrom": 10.817, "positions_angstrom": {"O": [[5.515, 3.157, 0.495], [0.659, 0.965, 4.136], [9.517, 3.292, 0.775], [4.676, 2.66, 3.523], [3.888, 8.634, 5.394], [7.485, 0.732, 10.414], [7.726, 4.083, 10.012], [0.343, 8.739, 7.82], [9.476, 6.557, 9.583], [10.091, 1.984, 6.354], [0.703, 4.797, 0.308], [7.348, 8.167, 1.638], [1.734, 3.535, 6.469], [1.312, 6.156, 8.726], [1.441, 10.183, 2.14], [1.558, 9.653, 5.315], [6.728, 9.998, 3.525], [7.453, 3.321, 6.776], [0.419, 1.651, 1.725], [3.893, 5.144, 3.484], [7.129, 0.674, 7.449], [8.936, 5.851, 1.099], [6.694, 6.592, 10.398], [5.262, 2.938, 8.658], [8.43, 6.452, 7.186], [10.624, 5.456, 3.08], [6.601, 5.979, 2.521], [4.694, 5.593, 0.776], [5.311, 10.742, 5.63], [9.147, 9.788, 1.371], [2.371, 7.064, 0.799], [5.09, 3.895, 5.967], [7.278, 3.678, 2.365], [3.678, 1.634, 6.134], [1.997, 3.087, 3.279], [10.341, 3.912, 8.686], [4.717, 0.425, 9.468], [5.388, 9.024, 0.34], [10.179, 9.405, 4.14], [6.748, 1.723, 4.848], [1.225, 0.519, 6.985], [6.022, 8.773, 8.183], [9.602, 3.31, 3.418], [4.854, 7.79, 2.824], [8.305, 8.932, 9.668], [3.871, 7.132, 9.464], [10.33, 0.64, 9.066], [8.988, 0.655, 4.572], [7.409, 8.495, 5.644], [8.221, 1.14, 2.053], [2.072, 7.41, 3.597], [8.725, 6.98, 3.663], [3.049, 5.758, 5.75], [3.43, 4.281, 9.807], [0.16, 8.934, 10.423], [0.12, 6.639, 5.752], [6.0, 5.761, 8.087], [2.054, 1.651, 9.14], [5.718, 6.522, 5.036], [3.111, 9.818, 7.753], [3.458, 0.274, 3.808], [3.1, 1.64, 1.117], [10.799, 7.799, 1.813], [2.545, 9.615, 10.359], [8.005, 4.722, 4.744], [5.66, 0.774, 1.882], [9.236, 10.183, 6.806]], "Ta": [[2.133, 1.208, 2.624], [3.678, 6.941, 4.478], [5.339, 0.871, 3.723], [10.737, 10.772, 5.606], [1.466, 8.716, 0.937], [2.57, 5.951, 10.044], [9.697, 4.692, 10.248], [5.628, 7.278, 1.136], [3.209, 10.353, 5.921], [8.631, 5.153, 2.94]], "Zr": [[3.233, 3.787, 5.134], [7.563, 2.53, 0.669], [0.077, 7.455, 3.968], [8.514, 10.759, 8.78], [5.303, 4.275, 2.332], [9.93, 0.29, 2.693], [4.448, 9.276, 9.262], [0.74, 2.499, 7.725], [3.807, 2.045, 10.017], [9.231, 7.855, 0.516], [6.848, 7.824, 3.893], [7.457, 10.417, 5.65], [1.179, 10.231, 8.859], [5.658, 4.71, 9.784], [0.396, 3.737, 2.115], [5.624, 2.05, 6.865], [6.718, 5.183, 6.28], [7.101, 10.265, 1.274], [10.565, 6.891, 7.614], [7.317, 7.356, 8.592], [8.618, 2.702, 5.166]]}}, "structure_relaxed_by_dft": {"cubic_cell_side_angstrom": 10.746, "positions_angstrom": {"O": [[5.457, 3.18, 0.425], [0.687, 0.982, 4.146], [9.533, 3.239, 0.537], [4.501, 2.576, 3.436], [3.921, 8.567, 5.317], [7.364, 0.73, 10.258], [7.556, 3.992, 9.744], [0.27, 8.595, 7.824], [9.385, 6.591, 9.575], [9.999, 1.966, 6.339], [1.22, 4.868, 0.618], [7.078, 8.058, 1.506], [1.706, 3.49, 6.484], [1.474, 6.389, 8.992], [1.399, 10.188, 2.169], [1.544, 9.556, 5.29], [6.623, 9.915, 3.422], [7.388, 3.291, 6.731], [0.483, 1.684, 1.723], [3.817, 5.073, 3.495], [7.136, 0.686, 7.332], [8.951, 5.639, 1.048], [6.631, 6.454, 10.417], [5.189, 3.013, 8.547], [8.407, 6.362, 7.24], [10.504, 5.379, 3.17], [6.579, 5.802, 2.6], [4.479, 5.48, 0.833], [5.301, 10.653, 5.591], [9.052, 9.568, 1.588], [2.741, 7.332, 0.947], [5.076, 3.829, 5.891], [7.208, 3.546, 2.348], [3.621, 1.579, 6.044], [1.947, 3.11, 3.317], [10.386, 4.19, 8.583], [4.67, 0.521, 9.036], [5.245, 9.21, 0.301], [10.136, 9.336, 4.124], [6.681, 1.726, 4.758], [1.207, 0.512, 6.971], [6.146, 8.833, 8.12], [9.467, 3.221, 3.327], [4.778, 7.655, 2.737], [8.172, 8.894, 9.832], [4.228, 7.104, 9.753], [10.197, 0.665, 8.982], [8.922, 0.635, 4.523], [7.401, 8.348, 5.466], [8.3, 1.1, 1.888], [2.031, 7.334, 3.64], [8.674, 7.02, 3.35], [3.037, 5.715, 5.799], [3.37, 4.279, 9.643], [0.117, 8.997, 10.424], [0.093, 6.561, 5.759], [5.935, 5.833, 7.996], [1.992, 1.691, 9.127], [5.663, 6.441, 4.975], [3.028, 9.607, 7.659], [3.477, 0.16, 3.718], [3.136, 1.6, 1.088], [0.138, 7.626, 1.743], [2.548, 9.632, 10.244], [8.089, 4.766, 4.799], [5.792, 0.922, 1.811], [9.164, 10.044, 6.746]], "Ta": [[2.199, 1.279, 2.646], [3.648, 6.852, 4.468], [5.336, 0.843, 3.654], [10.668, 10.675, 5.581], [1.503, 8.774, 0.949], [2.528, 5.842, 10.374], [9.269, 4.647, 10.043], [5.261, 7.353, 0.888], [3.198, 10.261, 5.857], [8.483, 5.064, 2.943]], "Zr": [[3.198, 3.743, 5.147], [7.461, 2.444, 0.649], [0.053, 7.36, 3.957], [8.419, 10.62, 8.694], [5.224, 4.221, 2.317], [9.94, 0.289, 2.688], [4.448, 9.262, 9.095], [0.677, 2.497, 7.743], [3.786, 2.056, 9.899], [9.164, 7.746, 0.663], [6.739, 7.716, 3.701], [7.401, 10.255, 5.566], [1.117, 10.121, 8.798], [5.426, 4.787, 9.654], [0.386, 3.743, 2.132], [5.577, 1.983, 6.855], [6.665, 5.166, 6.243], [7.089, 10.159, 1.192], [10.587, 6.691, 7.659], [7.312, 7.301, 8.627], [8.558, 2.67, 5.146]]}}, "run_times": ["melt and quench on the learned potential PET-MAD-S 1.6 (with VASP's single points, to correct its pressure), 6 runs (98 to 102 atoms): 5,400 to 8,865 s each on 4 vCPUs (AMD EPYC).", "r²SCAN+rVV10 relaxation in VASP, 6 runs (98 to 102 atoms): 266 to 1,012 s each on 16 vCPUs (AMD EPYC, Intel Xeon).", "r²SCAN response to a field in VASP, 4 runs (98 to 102 atoms): 1,520 to 2,243 s each on 16 vCPUs (AMD EPYC).", "r²SCAN+rVV10 force constants in VASP, 4 runs (98 to 102 atoms): 425 to 784 s each on 16 vCPUs (AMD EPYC, Intel Xeon).", "r²SCAN+rVV10 elastic constants in VASP, 6 runs (98 to 102 atoms): 612 to 1,377 s each on 16 vCPUs (AMD EPYC, Intel Xeon).", "HSE06 levels in VASP, 4 runs (98 to 102 atoms): 181 to 383 s each on 16 vCPUs (AMD EPYC, Intel Xeon).", "r²SCAN optical spectrum in VASP, 4 runs (98 to 102 atoms): 546 to 744 s each on 16 vCPUs (AMD EPYC, Intel Xeon)."]}